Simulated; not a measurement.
{"formula": "C44H32", "space_group": "P-1", "property": "refractive index and optical absorption", "method": {"name": "r²SCAN+rVV10 by independent particles, moved to HSE06's gap, without excitons, local fields, phonons or spin–orbit coupling", "program": "dft", "known_error": "In our tests on three crystals of molecules or rare-gas atoms the refractive index was 6 to 9% too high, partly because their relaxed cells are denser than the measured ones."}, "notes": ["Local fields, which are strong in a molecule or a molecular ion, would lower the index most along its bonds, and can halve the birefringence.", "The onsets rest on HSE06's gap, which is too narrow in such crystals, and leave out excitons, which lower a real edge and so take back much of that error, or reverse it. In our two tests, that gap lay 0.3 and 0.4 eV above the measured edge of absorption.", "Coordinates of k are in the reciprocal axes of the conventional cell."], "caution": "The crystal's structure or ground state is in some doubt; see the notes after the results.", "structure": {"cell": {"a": 8.794, "b": 10.13, "c": 10.087, "alpha": 113.97, "beta": 111.09, "gamma": 100.8}, "sites": [["C", "2i", 0.0186, 0.2888, 0.2267], ["C", "2i", 0.0523, 0.8336, 0.7835], ["C", "2i", 0.0908, 0.429, 0.2464], ["C", "2i", 0.1118, 0.1063, 0.894], ["C", "2i", 0.1254, 0.9734, 0.79], ["C", "2i", 0.149, 0.2434, 0.887], ["C", "2i", 0.1612, 0.5624, 0.2789], ["C", "2i", 0.1908, 0.9768, 0.6779], ["C", "2i", 0.1951, 0.2461, 0.7721], ["C", "2i", 0.2164, 0.1155, 0.6661], ["C", "2i", 0.2241, 0.8522, 0.5787], ["C", "2i", 0.2335, 0.7148, 0.3104], ["C", "2i", 0.2449, 0.8517, 0.4457], ["C", "2i", 0.258, 0.7313, 0.6234], ["C", "2i", 0.2641, 0.1215, 0.5507], ["C", "2i", 0.2722, 0.7287, 0.1935], ["C", "2i", 0.2735, 0.9919, 0.4371], ["C", "2i", 0.313, 0.9991, 0.3151], ["C", "2i", 0.3167, 0.8715, 0.1982], ["C", "2i", 0.3962, 0.8009, 0.805], ["C", "2i", 0.4106, 0.6733, 0.8464], ["C", "2i", 0.4723, 0.5604, 0.7454], ["H", "2i", 0.0618, 0.1004, 0.976], ["H", "2i", 0.1328, 0.3428, 0.9681], ["H", "2i", 0.1365, 0.6454, 0.5935], ["H", "2i", 0.2142, 0.3475, 0.7579], ["H", "2i", 0.2604, 0.6243, 0.0923], ["H", "2i", 0.2906, 0.2283, 0.5465], ["H", "2i", 0.3091, 0.665, 0.5477], ["H", "2i", 0.2813, 0.6088, 0.8258], ["H", "2i", 0.3378, 0.1089, 0.3163], ["H", "2i", 0.3469, 0.8772, 0.1051], ["H", "2i", 0.3661, 0.8853, 0.8899], ["H", "2i", 0.373, 0.4885, 0.6138], ["H", "2i", 0.406, 0.3752, 0.2453], ["H", "2i", 0.4744, 0.1336, 0.1732], ["H", "2i", 0.4992, 0.5189, 0.2103], ["H", "2i", 0.4966, 0.2714, 0.0214]], "relaxed_in": "r²SCAN+rVV10", "starting_structure": "a measured one from the Crystallography Open Database"}, "values": {"refractive_index_at_long_wavelengths": 2.21, "electronic_permittivity": 5.16, "refractive_index_at_589_nm": 1.8, "refractive_index_at_589_nm_by_polarisation": {"at 17° from b": 1.42, "at 40° from a": 1.61, "at 35° from c": 2.36}, "birefringence_at_long_wavelengths": 1.293, "birefringence_at_589_nm": 0.937, "abbe_number": null, "onset_of_direct_absorption_at_1_per_μm_eV": 1.5, "onset_above_band_gap_eV": 0.02, "onset_of_direct_absorption_at_10_per_μm_eV": 1.71, "direct_absorption_at_589_nm_per_μm": 14, "efficiency_of_an_ideal_solar_cell_0.5_μm_thick_by_direct_absorption_percent": 30.8}, "ground_state": {"method": "r²SCAN+rVV10", "program": "dft", "energy_above_hull_meV_per_atom": 236, "magnetic_order": "none"}, "notes_on_the_results": {"notes": ["Every transition is moved up by 0.45 eV, which makes the least direct gap 1.50 eV, as in HSE06. That is also its band gap, to within 0.02 eV.", "The transition across r²SCAN+rVV10's least direct gap, at the zone-boundary point k = (0.5, 0, 0), is weak: its Kane energy 2|p|²/m is 0.93 eV, as a mean over polarisations. The first transition at that point whose mean Kane energy is 1 eV or more lies 1.41 eV higher.", "Some polarisation reaches 1 per μm at 1.50 eV, and at 3.01 eV all of them do, a spread of 1.51 eV. The first polarisation lies at 17° from b and the last at 58° from c, 87° apart. In between, the strongest absorption falls back to 1.7 per μm, at 2.86 eV.", "Up to 8 eV, the mean ε₂, smoothed by 0.1 eV, has 6 peaks, of which the lowest in energy and the most prominent are 4.8 at 1.9 eV, 7.9 at 3.4 eV, 4.1 at 5.1 eV and 3.3 at 5.5 eV.", "Light of 589 nm lies above the direct gap, so the index there is the real part of a complex one, which we haven't tested and which can change fast with the wavelength. The mean index doesn't rise from 656 nm to 486, where it is 2.53 and 1.95, so it has no Abbe number.", "The mean indices, the absorption, its onsets and the efficiency are from n and k averaged over the three principal polarisations, whose permittivities are the eigenvalues of the complex tensor. The electronic permittivity is the mean of those eigenvalues in the static limit, and so needn't be the mean index squared. At 589 nm the three polarisations have indices of 1.42, 1.60 and 2.36, and coefficients 4πk/λ of 43, 0.21 and 0.32 per μm. The onsets that are given for single polarisations are for linear ones, which needn't be these. Where the polarisations differ much, a real film or powder can be far from their mean, depending on its grains' size and orientation. Strong transitions at lower photon energies push at least one polarisation's ε₁ near or below zero there. Local fields and those transitions' lifetimes would move and weaken that resonance, so the values at this wavelength are only rough.", "Sunlight (AM1.5G) offers 29.7 mA/cm² above the band gap of 1.48 eV, of which a film 500 nm thick on a mirror, with no reflection at its front, absorbs 28.3. With only the radiative loss of a perfect absorber with that gap, a film's efficiency would be 30.8%.", "The remaining notes are on the crystal's structure and ground state.", "Its volume ends 6% smaller than in the measured structure from which it began. The calculation leaves out thermal and zero-point expansion.", "In our tests on crystals of molecules, so narrow a gap in r²SCAN+rVV10 was typically 25 to 40% narrower than HSE06's, which may itself be too narrow."]}, "run_times": {"this_property": ["HSE06 single point with band energies (76 atoms, 18 k-points, bands at 6 k-points): 39 s on 32 vCPUs (Intel Xeon).", "r²SCAN+rVV10 single point with independent-particle optics (76 atoms, 36 k-points, 280 bands, k·p interpolation between the k-points): 74 s on 16 vCPUs (Intel Xeon).", "r²SCAN+rVV10 single point with independent-particle optics (76 atoms, 36 k-points, 1 k-point for the optics, 90 empty bands): 48 s on 16 vCPUs (Intel Xeon).", "Together these used 53 vCPU-minutes."]}}